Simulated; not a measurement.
{"formula": "Ti2MnPt", "space_group": "P4/mmm", "property": "relaxed structure and formation energy", "method": {"name": "r²SCAN", "program": "dft", "known_error": "On alloys and other crystals with few anions or none in our tests, it missed measured formation enthalpies by 0.05 eV per atom and volumes by 1.5% on average. Its competing phases and elements may have used one too. Put on one zero, their energies agreed within 0.13 meV per atom in nine of ten, but about one magnetic run in fifty ended in another state."}, "notes": ["A learned potential took the relaxation's first steps, and DFT finished it. No distortion of lower symmetry was looked for, except any that an order of spins or orbitals brings, so the crystal may be unstable against one.", "The values with spin–orbit coupling rest on a further run, with no atom moved. All the others leave it out.", "The hull is built from a list of measured and predicted phases of these elements, in the same method. Most of those were relaxed by a learned potential and then loosely by DFT, which in a few left the potential's cell as it was.", "In our tests the cohesive energies of 22 transition metals missed by 0.4 eV per atom on average, and a compound carries its elements' errors in proportion.", "The states at the Fermi level are averaged over about 0.1 eV.", "The formation energy is relative to ω-Ti (lower in r²SCAN than its usual form), antiferromagnetic δ-Mn (lower in r²SCAN than its usual form) and fcc Pt."], "caution": "Some of these results are doubtful; see the notes after them.", "values": {"formation_energy_eV_per_atom": -0.606, "energy_above_hull_meV_per_atom": 21, "cohesive_energy_eV_per_atom": 5.18, "band_gap_eV": 0.0, "states_at_fermi_level_per_eV_per_atom": 0.6, "unenhanced_sommerfeld_coefficient_mJ_per_K2_per_mol_of_atoms": 1.42, "density_g_per_cm3": 10.06, "volume_Å3_per_atom": 14.27, "magnetic_order": "none", "formation_energy_with_spin_orbit_eV_per_atom": -0.605, "band_gap_with_spin_orbit_eV": 0.0, "states_at_fermi_level_with_spin_orbit_per_eV_per_atom": 0.56, "dimensions_of_bonding": 3, "is_polar": false, "nearest_neighbours_Å": {"Ti–Mn": 2.59, "Ti–Pt": 2.71}, "neighbours": {"Ti": "4 Mn at 2.59 Å, 4 Pt at 2.71 Å and 6 Ti (1 at 2.80, 4 at 3.08 and 1 at 3.23 Å)", "Mn": "8 Ti at 2.59 Å, 2 Pt at 3.02 Å and 4 Mn at 3.08 Å", "Pt": "8 Ti at 2.71 Å, 2 Mn at 3.02 Å and 4 Pt at 3.08 Å"}, "lowest_mixture_of_other_formulas": [{"formula": "Ti3Pt", "space_group": "Pm-3n", "share_of_atoms": 0.5, "formation_energy_eV_per_atom": -0.694, "structure_is_from": "the Materials Project"}, {"formula": "TiMn2Pt", "space_group": "P4/mmm", "share_of_atoms": 0.5, "formation_energy_eV_per_atom": -0.561, "structure_is_from": "our own calculations"}], "energy_above_that_mixture_meV_per_atom": 21}, "structure": {"cell": {"a": 3.076, "c": 6.031}, "sites": [["Ti", "2g", 0, 0, 0.232], ["Mn", "1c", 0.5, 0.5, 0], ["Pt", "1d", 0.5, 0.5, 0.5]], "relaxed_in": "r²SCAN", "before_relaxation": {"source": "a calculated one from the Open Quantum Materials Database", "space_group": "P4/mmm", "cell": {"a": 3.059, "c": 6.129}, "sites": [["Ti", "2g", 0, 0, 0.2289], ["Mn", "1c", 0.5, 0.5, 0], ["Pt", "1d", 0.5, 0.5, 0.5]]}}, "notes_on_the_results": {"notes": ["Learned potentials relaxed some other structures of this formula and put them higher, and DFT didn't calculate them, so one may still be lower. The nearest is in space group Fm-3m, and is estimated to lie about 45 meV per atom higher.", "The relaxed crystal is itself among the listed phases, one from OQMD.", "This is the lowest state found from 12 collinear starts. With the two compared states relaxed and with the full k-points, this state lies 129 meV per Mn below the state whose large Mn spins are parallel."]}, "run_times": {"relaxation_and_ground_state": ["The learned potential PET-OMat, first guess at the structure, which DFT may not use (4 atoms): 11 s on 4 vCPUs (Intel Xeon).", "r²SCAN single point, 21 runs: from 6 s (4 atoms, 810 k-points, light settings) to 25 s (8 atoms, 400 k-points, spin-polarised, light settings) on 4 vCPUs (AMD EPYC), summing to 4.2 min.", "r²SCAN single point (16 atoms, 250 k-points, spin-polarised, light settings): 18 s on 16 vCPUs (AMD EPYC).", "r²SCAN relaxation, 3 runs (4 atoms, spin-polarised): from 17 s to 21 s (both of those: 648 k-points, 5 steps) on 4 vCPUs (AMD EPYC), summing to 57 s.", "r²SCAN relaxation, 2 runs (4 atoms): 12 s (3,584 k-points, 5 steps) and 18 s (3,388 k-points, spin-polarised, 7 steps) on 16 vCPUs (AMD EPYC).", "r²SCAN single point, 6 runs (spin-polarised, light settings): from 15 s (8 atoms, 324 k-points) to 86 s (8 atoms, 360 k-points) on 4 vCPUs (AMD EPYC), summing to 3.2 min.", "r²SCAN single point (8 atoms, 400 k-points, spin-polarised, light settings): 3.0 min on 16 vCPUs (AMD EPYC).", "r²SCAN single point with band energies (4 atoms, 810 k-points, bands at 337 k-points): 13 s on 4 vCPUs (AMD EPYC).", "r²SCAN single point with density of states (4 atoms, 2,744 k-points): 16 s on 4 vCPUs (AMD EPYC).", "r²SCAN+SOC single point with density of states (4 atoms, 2,744 k-points): 18 s on 16 vCPUs (AMD EPYC).", "Together these used 1.7 vCPU-hours."]}}